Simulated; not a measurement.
{"material": "amorphous B₂Si₂O₇ on SiGe", "family": "amorphous insulators on silicon, germanium and other cubic channels", "design": {"channel": "SiGe", "host": "B", "guest": "Si", "share": 0.5, "nitrogen": 0}, "what": "one periodic stack of amorphous B₂Si₂O₇ and SiGe(001), with two interfaces", "formula": "B26Ge44O107Si70", "method": "A stack is periodic, with two abrupt interfaces on SiGe(001), and has no native oxide, interlayer, hydrogen or fixed charge. The insulator has just enough extra anions to take the electrons of the faces' cut bonds. The channel is an unstrained, ordered cell of eight atoms, and not a random alloy. The insulator was melted and quenched between the faces by the learned potential PET-MAD, with every mass set to 25 u, under restraints that keep the channel whole, its back bonds free of anions, the anions apart and the film unpolarised. Then r²SCAN relaxed it for up to about eight steps at one k-point, with the channel's inner planes held, and lined up the two sides by the potentials at their atoms. The insulator's edges are medians over 6 cells of the glass alone, which PET-MAD quenched and r²SCAN relaxed. They are from PBE0 with 1/ε∞ of exact exchange, in one snapshot of PET-MAD's zero-point and 300 K vibrations. The channel's edges are HSE06's at r²SCAN's lattice, with the valence edge raised as spin–orbit coupling raises r²SCAN's. The code is our DFT code, but for the channel's lattice and spin–orbit shift and the glass's ε∞, which are VASP's.", "check_against_measurements": {"summary": "This method failed its check, against internal photoemission from one group on 12 channels and photoemission from seven groups on silicon. Between channels, a change in the insulator's conduction edge over the channel's valence edge was 0.68 eV off (root mean square), where 0.5 was allowed and predicting no change gives 0.70. A change of insulator was 0.69 eV off for electrons, against 0.64, and 0.87 for holes, against 0.92. Without silica, both were about twice as far off as predicting no change. Against internal photoemission, the conduction edges of insulators other than silica lay 0.5 eV too low on silicon, on average, and 0.5 eV too high on germanium. Barriers for holes were 0.7 eV too high on average, and Al₂O₃'s and HfO₂'s on silicon 0.9 to 2.3 eV too high. Nine of the alloy channels weren't compared, SiGe among them. The channel's gap, which the barrier for electrons subtracts, is unchecked, as are the density, the permittivity and the bonds.", "properties": {}}, "caveats": ["The potential feels no long-range field, and it sets where the ions near the interface end up, and so the interface's dipole. Melting eight pairs again in r²SCAN moved their mean barriers by up to 0.7 eV, and the standard errors leave that out.", "A stack has a gap if r²SCAN gives it over 0.3 eV at its one k-point. The others are averaged in, and the mean is unsound if they are the majority.", "By our own rule, a cell is partly crystallised if its cations' strongest Bragg peak is over half a perfect crystal's. Glassy ones have 0.15 to 0.4 of it, and some lie between.", "The hybrid's gaps of these glasses can miss those of real films by about 2 eV either way. Silica's is 9.9 eV against a measured 8.9 (Afanas'ev and Stesmans, 2000)."], "this_stack": {"electron_barrier_ev": 4.194, "hole_barrier_ev": 5.352, "r2scan_gap_at_one_k_point_ev": 0.479}, "mean_of_all_stacks": {"electron_barrier_ev": 4.119, "hole_barrier_ev": 5.427, "percent_with_a_gap": 90.0}, "partly_crystallised": false, "strongest_bragg_peak_of_the_cations": 0.193, "mean_atom_of_the_channel_faces": {"bonds_to_insulator_anions": 2.062, "bonds_to_insulator_cations": 0.0, "bonds_along_the_face": 0.0, "share_with_under_four_bonds": 0.125}, "largest_force_left_ev_angstrom": 0.414, "quench_ps": 13.8, "structure_from_learned_potential": {"lattice_angstrom": [[11.106, 0.0, 0.0], [0.0, 11.106, 0.0], [0.0, 0.0, 33.497]], "sites_fractional": [["Si", 0.0443, 0.0176, 0.4205], ["Ge", 0.2753, 0.232, 0.4229], ["Si", 0.0231, 0.5227, 0.4117], ["Ge", 0.2423, 0.7217, 0.4086], ["Si", 0.535, 0.0233, 0.4065], ["Ge", 0.735, 0.2409, 0.4018], ["Si", 0.4672, 0.482, 0.4176], ["Ge", 0.735, 0.7313, 0.422], ["Si", 0.131, 0.364, 0.3786], ["Ge", 0.3856, 0.1271, 0.3701], ["Si", 0.1281, 0.8786, 0.3741], ["Ge", 0.3826, 0.6119, 0.368], ["Si", 0.6133, 0.3909, 0.3719], ["Ge", 0.8946, 0.115, 0.3745], ["Si", 0.6314, 0.8666, 0.3733], ["Ge", 0.8809, 0.6334, 0.3738], ["Si", 0.0083, 0.2501, 0.3334], ["Ge", 0.2507, 0.0024, 0.3318], ["Si", 0.0064, 0.755, 0.3318], ["Ge", 0.2412, 0.4914, 0.3316], ["Si", 0.5041, 0.2564, 0.3303], ["Ge", 0.753, 0.9991, 0.3325], ["Si", 0.505, 0.7493, 0.3316], ["Ge", 0.7502, 0.5078, 0.3324], ["Si", 0.1223, 0.125, 0.2901], ["Ge", 0.3778, 0.375, 0.2901], ["Si", 0.1223, 0.625, 0.2901], ["Ge", 0.3778, 0.875, 0.2901], ["Si", 0.6223, 0.125, 0.2901], ["Ge", 0.8778, 0.375, 0.2901], ["Si", 0.6223, 0.625, 0.2901], ["Ge", 0.8778, 0.875, 0.2901], ["Si", 0.0027, 0.0, 0.2487], ["Ge", 0.2472, 0.25, 0.2487], ["Si", 0.0027, 0.5, 0.2487], ["Ge", 0.2472, 0.75, 0.2487], ["Si", 0.5027, 0.0, 0.2487], ["Ge", 0.7472, 0.25, 0.2487], ["Si", 0.5027, 0.5, 0.2487], ["Ge", 0.7472, 0.75, 0.2487], ["Si", 0.1223, 0.375, 0.2072], ["Ge", 0.3778, 0.125, 0.2072], ["Si", 0.1223, 0.875, 0.2072], ["Ge", 0.3778, 0.625, 0.2072], ["Si", 0.6223, 0.375, 0.2072], ["Ge", 0.8778, 0.125, 0.2072], ["Si", 0.6223, 0.875, 0.2072], ["Ge", 0.8778, 0.625, 0.2072], ["Si", 0.0027, 0.25, 0.1658], ["Ge", 0.2472, 0.0, 0.1658], ["Si", 0.0027, 0.75, 0.1658], ["Ge", 0.2472, 0.5, 0.1658], ["Si", 0.5027, 0.25, 0.1658], ["Ge", 0.7472, 0.0, 0.1658], ["Si", 0.5027, 0.75, 0.1658], ["Ge", 0.7472, 0.5, 0.1658], ["Si", 0.1223, 0.125, 0.1243], ["Ge", 0.3778, 0.375, 0.1243], ["Si", 0.1223, 0.625, 0.1243], ["Ge", 0.3778, 0.875, 0.1243], ["Si", 0.6223, 0.125, 0.1243], ["Ge", 0.8778, 0.375, 0.1243], ["Si", 0.6223, 0.625, 0.1243], ["Ge", 0.8778, 0.875, 0.1243], ["Si", 0.9988, 0.0032, 0.0849], ["Ge", 0.263, 0.235, 0.0844], ["Si", 0.0083, 0.5044, 0.0808], ["Ge", 0.2424, 0.7523, 0.0848], ["Si", 0.5058, 0.9928, 0.0823], ["Ge", 0.7457, 0.2537, 0.0826], ["Si", 0.4953, 0.5072, 0.0798], ["Ge", 0.754, 0.7471, 0.0823], ["Si", 0.1394, 0.3652, 0.0483], ["Ge", 0.3857, 0.1101, 0.0376], ["Si", 0.095, 0.8561, 0.0475], ["Ge", 0.3607, 0.638, 0.0376], ["Si", 0.6196, 0.3759, 0.0402], ["Ge", 0.8859, 0.1348, 0.0428], ["Si", 0.6186, 0.8593, 0.0415], ["Ge", 0.9173, 0.6734, 0.0372], ["Si", 0.0494, 0.2251, 0.0052], ["Ge", 0.2174, 0.9837, 0.0056], ["Si", 0.9194, 0.7963, 0.9679], ["Ge", 0.2443, 0.4804, 0.9982], ["Si", 0.5409, 0.2161, 0.9968], ["Ge", 0.7465, 0.0031, 0.0096], ["Si", 0.4818, 0.7691, 0.9914], ["Ge", 0.7653, 0.5218, 0.0111], ["O", 0.1391, 0.1219, 0.4277], ["O", 0.5824, 0.903, 0.8392], ["Si", 0.0367, 0.4003, 0.8761], ["Si", 0.9977, 0.4454, 0.9607], ["O", 0.1628, 0.4521, 0.8591], ["O", 0.7285, 0.6017, 0.7605], ["O", 0.6497, 0.1254, 0.8525], ["O", 0.8019, 0.8202, 0.461], ["B", 0.1226, 0.1233, 0.5628], ["O", 0.5805, 0.1765, 0.6987], ["O", 0.1491, 0.6229, 0.5308], ["O", 0.3452, 0.2248, 0.6887], ["O", 0.6623, 0.1831, 0.5594], ["O", 0.4132, 0.0473, 0.738], ["Si", 0.6187, 0.5889, 0.7911], ["O", 0.9202, 0.4685, 0.5306], ["B", 0.9957, 0.1026, 0.6787], ["Si", 0.9011, 0.4316, 0.5776], ["O", 0.3913, 0.7217, 0.8894], ["B", 0.2872, 0.7712, 0.8752], ["O", 0.8374, 0.9138, 0.9754], ["O", 0.2997, 0.8649, 0.7714], ["Si", 0.4004, 0.6533, 0.4826], ["Si", 0.4565, 0.8681, 0.5432], ["Si", 0.0729, 0.7327, 0.5482], ["O", 0.6662, 0.5199, 0.83], ["O", 0.128, 0.1104, 0.9913], ["O", 0.7644, 0.1751, 0.4998], ["Si", 0.9086, 0.8698, 0.4895], ["O", 0.1264, 0.6195, 0.4227], ["O", 0.0366, 0.4216, 0.5955], ["O", 0.221, 0.0666, 0.5779], ["O", 0.7527, 0.5186, 0.9035], ["O", 0.5201, 0.5164, 0.8937], ["Si", 0.4969, 0.6518, 0.9112], ["Si", 0.3612, 0.9128, 0.7312], ["O", 0.8888, 0.0888, 0.7011], ["B", 0.1808, 0.9516, 0.6683], ["O", 0.2113, 0.6096, 0.6197], ["O", 0.3075, 0.7345, 0.4565], ["B", 0.6356, 0.8035, 0.8229], ["O", 0.3995, 0.252, 0.8905], ["B", 0.2193, 0.4092, 0.8252], ["O", 0.8627, 0.4457, 0.978], ["O", 0.1926, 0.8024, 0.8997], ["O", 0.4746, 0.9886, 0.4488], ["O", 0.8176, 0.3138, 0.5802], ["O", 0.9535, 0.4912, 0.453], ["O", 0.6886, 0.613, 0.975], ["Si", 0.4872, 0.4092, 0.7385], ["O", 0.4229, 0.0747, 0.9318], ["B", 0.2787, 0.5138, 0.6323], ["O", 0.8362, 0.5369, 0.6015], ["O", 0.5495, 0.1686, 0.4986], ["O", 0.4816, 0.8952, 0.9657], ["Si", 0.7369, 0.6392, 0.9299], ["O", 0.0305, 0.6963, 0.5931], ["O", 0.5122, 0.6952, 0.5917], ["O", 0.603, 0.9758, 0.9138], ["O", 0.665, 0.745, 0.7023], ["Si", 0.0914, 0.1542, 0.857], ["O", 0.4835, 0.6867, 0.6702], ["O", 0.0553, 0.5431, 0.7303], ["O", 0.1827, 0.9004, 0.6312], ["Si", 0.0835, 0.4155, 0.7511], ["Si", 0.99, 0.4145, 0.492], ["O", 0.238, 0.154, 0.8564], ["O", 0.5662, 0.7192, 0.8047], ["O", 0.0918, 0.5357, 0.9829], ["B", 0.7809, 0.1999, 0.5721], ["B", 0.9171, 0.044, 0.5464], ["O", 0.1384, 0.9264, 0.8126], ["O", 0.6417, 0.5464, 0.6296], ["O", 0.3813, 0.3729, 0.4296], ["B", 0.6141, 0.7584, 0.5812], ["O", 0.2309, 0.417, 0.5651], ["Si", 0.7736, 0.6645, 0.7199], ["Si", 0.2322, 0.9226, 0.5863], ["O", 0.858, 0.1053, 0.576], ["O", 0.478, 0.8307, 0.7213], ["O", 0.0445, 0.0204, 0.8678], ["Si", 0.2738, 0.3531, 0.6926], ["B", 0.1284, 0.3575, 0.5782], ["B", 0.6517, 0.2781, 0.6977], ["O", 1.0, 0.4786, 0.914], ["O", 0.4978, 0.5827, 0.4528], ["O", 0.7241, 0.7128, 0.5915], ["O", 0.0003, 0.9419, 0.4592], ["O", 0.2457, 0.9108, 0.9585], ["O", 0.9049, 0.7344, 0.7251], ["B", 0.8612, 0.1976, 0.6814], ["O", 0.4168, 0.9905, 0.5206], ["B", 0.436, 0.1963, 0.9244], ["Si", 0.9716, 0.622, 0.7007], ["O", 0.6374, 0.1219, 0.4169], ["B", 0.3192, 0.2468, 0.8596], ["O", 0.0534, 0.2585, 0.8886], ["O", 0.9583, 0.8447, 0.8377], ["B", 0.1649, 0.8459, 0.937], ["Si", 0.6481, 0.4681, 0.874], ["Si", 0.6569, 0.9906, 0.8692], ["Si", 0.2191, 0.4988, 0.5249], ["B", 0.2386, 0.8585, 0.8063], ["O", 0.9449, 0.276, 0.4872], ["B", 0.8387, 0.8599, 0.8446], ["O", 0.2284, 0.4165, 0.6517], ["O", 0.1064, 0.2423, 0.5686], ["O", 0.9559, 0.3532, 0.7649], ["O", 0.0383, 0.0586, 0.5419], ["O", 0.0954, 0.0351, 0.6785], ["Si", 0.9205, 0.2991, 0.8083], ["Si", 0.4387, 0.0839, 0.4845], ["B", 0.7338, 0.5984, 0.6082], ["O", 0.4865, 0.2659, 0.9543], ["Si", 0.5083, 0.6079, 0.6303], ["O", 0.2641, 0.915, 0.6955], ["Si", 0.4476, 0.1756, 0.7202], ["O", 0.3674, 0.8735, 0.5816], ["O", 0.596, 0.8615, 0.5597], ["O", 0.838, 0.5618, 0.6909], ["O", 0.6452, 0.1159, 0.9871], ["O", 0.759, 0.7865, 0.8247], ["B", 0.6539, 0.1738, 0.519], ["O", 0.3178, 0.337, 0.8315], ["O", 0.4523, 0.7507, 0.5137], ["O", 0.9715, 0.762, 0.5147], ["O", 0.7746, 0.3151, 0.4467], ["O", 0.7967, 0.9475, 0.8699], ["O", 0.0521, 0.826, 0.9527], ["O", 0.8615, 0.7126, 0.9331], ["O", 0.0229, 0.1951, 0.816], ["O", 0.1543, 0.8509, 0.5536], ["O", 0.662, 0.3244, 0.8704], ["O", 0.3464, 0.5367, 0.5063], ["O", 0.0324, 0.3037, 0.9651], ["O", 0.5107, 0.5123, 0.7711], ["B", 0.5029, 0.9818, 0.937], ["O", 0.4657, 0.6599, 0.9589], ["O", 0.6076, 0.3879, 0.7107], ["O", 0.7669, 0.2727, 0.6833], ["B", 0.5419, 0.7544, 0.6978], ["O", 0.1553, 0.3305, 0.72], ["O", 0.7845, 0.2479, 0.815], ["B", 0.0949, 0.6509, 0.6247], ["O", 0.2821, 0.7831, 0.8351], ["O", 0.047, 0.6574, 0.662], ["B", 0.0481, 0.9278, 0.8405], ["O", 0.9679, 0.2108, 0.6588], ["O", 0.3689, 0.4479, 0.7131], ["O", 0.6299, 0.7171, 0.908], ["O", 0.4011, 0.5123, 0.6268], ["B", 0.7011, 0.2348, 0.8455], ["O", 0.4571, 0.2752, 0.7563], ["O", 0.1356, 0.4156, 0.4956], ["O", 0.8582, 0.9637, 0.5226], ["O", 0.1742, 0.4359, 0.7887], ["O", 0.33, 0.17, 0.47], ["B", 0.8267, 0.2547, 0.4775], ["O", 0.9357, 0.4054, 0.8415]]}, "structure_after_r2scan": {"lattice_angstrom": [[11.106, 0.0, 0.0], [0.0, 11.106, 0.0], [0.0, 0.0, 33.497]], "sites_fractional": [["Si", 0.0304, 0.0198, 0.4212], ["Ge", 0.2687, 0.2223, 0.4225], ["Si", 0.0095, 0.5211, 0.412], ["Ge", 0.2284, 0.7209, 0.4115], ["Si", 0.5335, 0.0117, 0.4062], ["Ge", 0.7238, 0.2409, 0.403], ["Si", 0.4513, 0.4779, 0.419], ["Ge", 0.7107, 0.7144, 0.4308], ["Si", 0.1227, 0.3656, 0.3765], ["Ge", 0.381, 0.1193, 0.3688], ["Si", 0.1181, 0.8768, 0.3761], ["Ge", 0.3738, 0.6164, 0.3703], ["Si", 0.6046, 0.3903, 0.3733], ["Ge", 0.8855, 0.118, 0.3756], ["Si", 0.6366, 0.8547, 0.3728], ["Ge", 0.8635, 0.641, 0.3746], ["Si", 0.0031, 0.2471, 0.3332], ["Ge", 0.2431, 0.9953, 0.3321], ["Si", 0.0012, 0.75, 0.3329], ["Ge", 0.2398, 0.4917, 0.3319], ["Si", 0.5006, 0.2541, 0.3311], ["Ge", 0.7486, 0.9968, 0.333], ["Si", 0.502, 0.7471, 0.3319], ["Ge", 0.7453, 0.5043, 0.333], ["Si", 0.1223, 0.125, 0.2901], ["Ge", 0.3778, 0.375, 0.2901], ["Si", 0.1223, 0.625, 0.2901], ["Ge", 0.3778, 0.875, 0.2901], ["Si", 0.6223, 0.125, 0.2901], ["Ge", 0.8778, 0.375, 0.2901], ["Si", 0.6223, 0.625, 0.2901], ["Ge", 0.8778, 0.875, 0.2901], ["Si", 0.0027, 0.0, 0.2487], ["Ge", 0.2472, 0.25, 0.2487], ["Si", 0.0027, 0.5, 0.2487], ["Ge", 0.2472, 0.75, 0.2487], ["Si", 0.5027, 0.0, 0.2487], ["Ge", 0.7472, 0.25, 0.2487], ["Si", 0.5027, 0.5, 0.2487], ["Ge", 0.7472, 0.75, 0.2487], ["Si", 0.1223, 0.375, 0.2072], ["Ge", 0.3778, 0.125, 0.2072], ["Si", 0.1223, 0.875, 0.2072], ["Ge", 0.3778, 0.625, 0.2072], ["Si", 0.6223, 0.375, 0.2072], ["Ge", 0.8778, 0.125, 0.2072], ["Si", 0.6223, 0.875, 0.2072], ["Ge", 0.8778, 0.625, 0.2072], ["Si", 0.0027, 0.25, 0.1658], ["Ge", 0.2472, 0.0, 0.1658], ["Si", 0.0027, 0.75, 0.1658], ["Ge", 0.2472, 0.5, 0.1658], ["Si", 0.5027, 0.25, 0.1658], ["Ge", 0.7472, 0.0, 0.1658], ["Si", 0.5027, 0.75, 0.1658], ["Ge", 0.7472, 0.5, 0.1658], ["Si", 0.1223, 0.125, 0.1243], ["Ge", 0.3778, 0.375, 0.1243], ["Si", 0.1223, 0.625, 0.1243], ["Ge", 0.3778, 0.875, 0.1243], ["Si", 0.6223, 0.125, 0.1243], ["Ge", 0.8778, 0.375, 0.1243], ["Si", 0.6223, 0.625, 0.1243], ["Ge", 0.8778, 0.875, 0.1243], ["Si", 0.9998, 0.0022, 0.0854], ["Ge", 0.2627, 0.2338, 0.0842], ["Si", 0.0018, 0.5141, 0.0797], ["Ge", 0.2453, 0.7517, 0.0832], ["Si", 0.5017, 0.9931, 0.0818], ["Ge", 0.743, 0.254, 0.0821], ["Si", 0.4989, 0.4967, 0.08], ["Ge", 0.7521, 0.7532, 0.0821], ["Si", 0.1196, 0.3518, 0.0506], ["Ge", 0.3745, 0.1024, 0.0356], ["Si", 0.0935, 0.8553, 0.0462], ["Ge", 0.3832, 0.637, 0.0369], ["Si", 0.6137, 0.3656, 0.0362], ["Ge", 0.876, 0.1247, 0.0434], ["Si", 0.6096, 0.855, 0.0412], ["Ge", 0.9243, 0.7013, 0.0355], ["Si", 0.027, 0.2215, 0.0052], ["Ge", 0.2018, 0.9862, 0.0014], ["Si", 0.8989, 0.7934, 0.9643], ["Ge", 0.2088, 0.5056, 0.013], ["Si", 0.5304, 0.2023, 0.9963], ["Ge", 0.7368, 0.9958, 0.0088], ["Si", 0.5124, 0.7317, 0.9842], ["Ge", 0.7523, 0.5358, 0.0184], ["O", 0.129, 0.1233, 0.4269], ["O", 0.5712, 0.8866, 0.8336], ["Si", 0.0173, 0.385, 0.8773], ["Si", 0.9759, 0.4555, 0.9607], ["O", 0.1486, 0.422, 0.8603], ["O", 0.7241, 0.5718, 0.7628], ["O", 0.6278, 0.114, 0.8479], ["O", 0.7916, 0.8234, 0.4603], ["B", 0.0941, 0.1069, 0.5652], ["O", 0.5613, 0.1534, 0.695], ["O", 0.1001, 0.5991, 0.5308], ["O", 0.3291, 0.2158, 0.6847], ["O", 0.6293, 0.168, 0.5644], ["O", 0.3859, 0.0284, 0.731], ["Si", 0.6125, 0.562, 0.793], ["O", 0.8958, 0.4239, 0.5286], ["B", 0.9763, 0.0531, 0.6875], ["Si", 0.8737, 0.4094, 0.5768], ["O", 0.3498, 0.6743, 0.8831], ["B", 0.2632, 0.7527, 0.8705], ["O", 0.829, 0.9189, 0.972], ["O", 0.2652, 0.8575, 0.7666], ["Si", 0.3769, 0.6437, 0.4865], ["Si", 0.4369, 0.8605, 0.5451], ["Si", 0.0503, 0.7238, 0.5486], ["O", 0.6582, 0.5008, 0.8335], ["O", 0.1152, 0.1185, 0.9875], ["O", 0.7483, 0.1895, 0.5099], ["Si", 0.8902, 0.8768, 0.4901], ["O", 0.1136, 0.6146, 0.4245], ["O", 0.0068, 0.4037, 0.597], ["O", 0.1995, 0.0552, 0.5764], ["O", 0.7186, 0.5083, 0.9106], ["O", 0.4944, 0.4866, 0.8914], ["Si", 0.4622, 0.623, 0.9065], ["Si", 0.3406, 0.8909, 0.7276], ["O", 0.8733, 0.0582, 0.7121], ["B", 0.1588, 0.9179, 0.6686], ["O", 0.1883, 0.6053, 0.6184], ["O", 0.2907, 0.731, 0.4602], ["B", 0.6247, 0.7824, 0.821], ["O", 0.3929, 0.222, 0.8889], ["B", 0.2056, 0.3848, 0.8258], ["O", 0.8464, 0.4996, 0.976], ["O", 0.1779, 0.7998, 0.8954], ["O", 0.4697, 0.9778, 0.448], ["O", 0.7847, 0.2993, 0.5866], ["O", 0.9392, 0.4764, 0.452], ["O", 0.6475, 0.6569, 0.9748], ["Si", 0.4792, 0.385, 0.7384], ["O", 0.4256, 0.049, 0.9318], ["B", 0.2621, 0.5158, 0.6322], ["O", 0.8149, 0.5301, 0.5933], ["O", 0.5388, 0.1523, 0.499], ["O", 0.4902, 0.8615, 0.9602], ["Si", 0.7028, 0.6435, 0.928], ["O", 0.0076, 0.6958, 0.5945], ["O", 0.5063, 0.7292, 0.612], ["O", 0.6018, 0.9556, 0.9085], ["O", 0.6567, 0.7362, 0.7118], ["Si", 0.0669, 0.141, 0.8606], ["O", 0.489, 0.6376, 0.6832], ["O", 0.0455, 0.5279, 0.7298], ["O", 0.1481, 0.8939, 0.6289], ["Si", 0.0732, 0.4011, 0.7515], ["Si", 0.9716, 0.3877, 0.489], ["O", 0.2126, 0.1423, 0.862], ["O", 0.5575, 0.6942, 0.8036], ["O", 0.0899, 0.5353, 0.9781], ["B", 0.7478, 0.1859, 0.5773], ["B", 0.8832, 0.0321, 0.551], ["O", 0.1221, 0.9229, 0.8138], ["O", 0.6233, 0.5353, 0.624], ["O", 0.3648, 0.3661, 0.4289], ["B", 0.5977, 0.7665, 0.5874], ["O", 0.1994, 0.4032, 0.5659], ["Si", 0.7659, 0.6481, 0.7243], ["Si", 0.2123, 0.9119, 0.5858], ["O", 0.8247, 0.0908, 0.5811], ["O", 0.4606, 0.8101, 0.7235], ["O", 0.0218, 0.0056, 0.8696], ["Si", 0.2629, 0.3456, 0.6918], ["B", 0.0985, 0.3417, 0.5789], ["B", 0.6396, 0.2491, 0.6976], ["O", 0.9831, 0.4726, 0.9131], ["O", 0.4719, 0.5697, 0.4573], ["O", 0.7046, 0.7056, 0.5875], ["O", 0.9849, 0.9535, 0.4618], ["O", 0.2209, 0.9144, 0.9535], ["O", 0.8966, 0.7175, 0.7297], ["B", 0.8488, 0.1569, 0.687], ["O", 0.3974, 0.975, 0.5187], ["B", 0.4301, 0.1705, 0.9238], ["Si", 0.9608, 0.6113, 0.7019], ["O", 0.6304, 0.115, 0.4153], ["B", 0.3039, 0.225, 0.8609], ["O", 0.0212, 0.2437, 0.8918], ["O", 0.9476, 0.8268, 0.8373], ["B", 0.1446, 0.8424, 0.9326], ["Si", 0.6305, 0.4478, 0.877], ["Si", 0.6434, 0.9781, 0.8631], ["Si", 0.1864, 0.4843, 0.5256], ["B", 0.2166, 0.8514, 0.8037], ["O", 0.9262, 0.2521, 0.4784], ["B", 0.8271, 0.8443, 0.8416], ["O", 0.2174, 0.4174, 0.6525], ["O", 0.0759, 0.2266, 0.5683], ["O", 0.9461, 0.3381, 0.7651], ["O", 0.0063, 0.034, 0.5499], ["O", 0.0692, 0.9762, 0.6894], ["Si", 0.9057, 0.2874, 0.8086], ["Si", 0.4282, 0.0697, 0.4839], ["B", 0.7133, 0.5896, 0.6023], ["O", 0.472, 0.2464, 0.9534], ["Si", 0.4989, 0.6036, 0.6364], ["O", 0.2583, 0.8769, 0.6881], ["Si", 0.4273, 0.1569, 0.7157], ["O", 0.3513, 0.8744, 0.5841], ["O", 0.5757, 0.8591, 0.5615], ["O", 0.8264, 0.554, 0.6914], ["O", 0.6362, 0.1054, 0.9851], ["O", 0.7477, 0.7638, 0.8248], ["B", 0.6321, 0.1683, 0.5238], ["O", 0.3035, 0.3113, 0.8311], ["O", 0.4314, 0.7336, 0.52], ["O", 0.9528, 0.7713, 0.5165], ["O", 0.7358, 0.3052, 0.4513], ["O", 0.785, 0.9437, 0.8611], ["O", 0.0322, 0.8123, 0.9468], ["O", 0.8254, 0.7195, 0.9292], ["O", 0.006, 0.1833, 0.8184], ["O", 0.1514, 0.8269, 0.5524], ["O", 0.6577, 0.3057, 0.8733], ["O", 0.313, 0.5317, 0.5096], ["O", 0.987, 0.3127, 0.9699], ["O", 0.5081, 0.4805, 0.7729], ["B", 0.5057, 0.9548, 0.9338], ["O", 0.4334, 0.6371, 0.9538], ["O", 0.5998, 0.36, 0.711], ["O", 0.7574, 0.2356, 0.6862], ["B", 0.5342, 0.7291, 0.7059], ["O", 0.146, 0.3192, 0.7196], ["O", 0.7686, 0.2383, 0.8142], ["B", 0.0742, 0.6495, 0.6252], ["O", 0.2661, 0.7734, 0.8305], ["O", 0.0325, 0.6569, 0.6636], ["B", 0.0317, 0.9161, 0.8413], ["O", 0.9528, 0.1527, 0.6627], ["O", 0.3624, 0.4321, 0.7136], ["O", 0.5918, 0.6973, 0.9008], ["O", 0.3835, 0.5235, 0.6255], ["B", 0.6866, 0.2215, 0.8448], ["O", 0.4408, 0.25, 0.7534], ["O", 0.1162, 0.3939, 0.4946], ["O", 0.826, 0.9657, 0.5225], ["O", 0.1621, 0.4196, 0.7896], ["O", 0.323, 0.1583, 0.4688], ["B", 0.8014, 0.2466, 0.4792], ["O", 0.9201, 0.3945, 0.8415]]}, "definitions": "The barrier for holes is the channel's valence edge less the insulator's, and that for electrons is the insulator's conduction edge less the channel's. By our own rule, the glass's valence edge passes over one filled level for every 20 anions, which in oxides usually puts it 0.2 to 0.7 eV under the highest, and with nitrogen can put it further. Its conduction edge passes over up to as many empty levels that are spread over fewer than ten atoms.", "run_times": ["r²SCAN and HSE06 on the channel's crystal in our DFT code (8 atoms): 40 s on 16 vCPUs (AMD EPYC).", "melt, quench and vibrations of the glass with PET-MAD, 6 runs (121 atoms): 1,122 to 1,188 s each on 4 vCPUs (Intel Xeon).", "r²SCAN relaxation of the glass in our DFT code, 6 runs (121 atoms): 136 to 361 s each on 16 vCPUs (AMD EPYC, Intel Xeon).", "levels of the glass in our DFT code, once with HSE06 and twice with dielectric-dependent PBE0, 6 runs (121 atoms): 180 to 384 s each on 16 vCPUs (AMD EPYC, Intel Xeon).", "melt and quench of the insulator on the channel with PET-MAD, 10 runs (247 atoms): 1,205 to 1,570 s each on 16 vCPUs (AMD EPYC, Intel Xeon).", "r²SCAN relaxation of the stack in our DFT code, 10 runs (247 atoms): 220 to 600 s each on 16 vCPUs (AMD EPYC, Intel Xeon)."]}